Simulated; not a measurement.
{"film": "amorphous In–Ge oxide (In:Ge = 5:1)", "atoms_in_a_cell": {"In": 50, "Ge": 10, "O": 95}, "method": "Plane-wave PAW calculations in our DFT code, on periodic amorphous cells of 52 to 72 metal atoms, which a learned potential quenched and r²SCAN relaxed. The other methods are single points there, and the nuclei are at rest. DD-PBE0 has 1/ε∞ of exact exchange, and HISS is a double range-separated hybrid. DD-RSH-CAM has Thomas and Fermi's range here, counting any filled outer d shells, which isn't fitted to ε(q) as the published method's is. In the gaps that share is 0.26 and that range 1.27 Å⁻¹, while for ε∞ DD-PBE0's share is 1.11 over r²SCAN's ε∞ of the cell. The structures are from the one k-point (¼, ¼, ¼), and the levels and masses from a 2×2×2 mesh that includes Γ. Permittivities are by perturbation theory, with the field on a shifted 2×2×2 mesh in r²SCAN, and at that one k-point in DD-PBE0, which lowered a hybrid's ε∞ by 1% in a cell of InGaZnO₄. The middle of the smooth cutoff is at 540 eV, or 510 in the hybrids and 570 in TASK, and the ageing's trials were at 330.", "film's_making": "The film is modelled by 6 cubic and periodic cells of 155 atoms, with no surface and no hydrogen of their own. They're fully oxidised (In at +3, Ge at +4), so no cation dopes them, and they have no carriers. A learned potential cooled each from a melt, at 30 K/ps from 1,900 to 700 K, at no pressure. Its cations began mixed at random, and cells so small can't show whether they would separate. 1 more of this film's cells was dropped for beginning to crystallise. r²SCAN relaxed the cells to zero pressure, though a cube keeps a shear stress, mostly of 1 to 2 GPa, and aged them: it put a vacancy (neutral, and +2) or a proton at each O, or a hydride beside each metal atom, relaxed, undid that and relaxed again, and kept forms that were over 0.04 eV lower with no O–O or metal–metal bond. A wider search can still find lower ones. A sputtered or ALD film isn't made so, and its structure may differ.", "definitions": "The gap is from the highest filled level to the lowest empty one. The former is a localised tail state, so it isn't a Tauc gap. An edge's zero is the electrostatic potential within 0.5 Å of the O nuclei, less the free atom's, as a mean. It depends on the PAW datasets, so only changes between films in one method mean anything. Those aren't band offsets, since the zero moves with O's neighbours, as a core level does. The mass is the mean of three at the conduction band's minimum, with no carriers. The ions' part is harmonic and at fixed strain, and one soft mode can raise it greatly, so a film's is its cells' median. A metal atom is bonded to each O within 2.65 Å for In and 2.35 Å for Ge. The number of atoms that a state is spread over is the inverse of the sum of their shares' squares. Bragg strength is the mean of the three largest |⟨exp(ik·r)⟩|², and crystal-like atoms are counted by Steinhardt's q₆, each for the more ordered of the cations and the anions. A cell that passed 0.35 or 25% was dropped.", "known_errors": "The following tests are of the same methods in amorphous In–Ga–Zn oxides, and not in this film. In one cell of InGaZnO₄, Γ alone gave gaps within 0.05 eV (1.1%) of this mesh's in r²SCAN, TASK, HSE06, PBE0, DD-RSH-CAM and G₀W₀, and finer meshes raised r²SCAN's ε∞ by 0.4%. G₀W₀'s gap there, at Γ, was 21% wider from HSE06 than from r²SCAN. Before any ageing, eight cells of InGaZnO₄ that were three times as large had mean gaps at Γ 11 ± 4% narrower in r²SCAN and 7 ± 2% in HSE06 than eight of 168 atoms (with standard errors). So the gap isn't converged in size, probably since a larger cell holds a deeper tail state. In r²SCAN those cells were 1.3 ± 0.8% denser, and their mean bonds 0.1 to 0.2% longer. For ten cells drawn at random across the films, r²SCAN in VASP (at 600 eV, with its own PAW datasets) gave gaps at Γ 1.2 to 2.7% narrower than our DFT code's, and pressures of 0.8 to 1.1 GPa, which our DFT code's stiffnesses turn into 0.8 to 1.2% more volume. With harder datasets, at 750 eV and Γ alone, one of them had −0.6 GPa.", "lab_check": "Measured amorphous oxides with Sn, Si or Mg were compared with the nearest of our films, or with a mean of two. Films with W, Al, Hf or any other added cation weren't checked, nor were any masses, edges or permittivities. Four densities, of In–Si and In–Sn oxides, were 7.2% off in r²SCAN (root mean square), and their changes by 60% of the measured ones, which misses our bars of 5 and 50%. In–Si's three were 5 to 9% too high and In–Sn's 4% too low, but they were measured in different ways. With no bar set, ours were 16 and 21% denser than an ALD Sn–Zn oxide and SnO₂ from solution. The peaks of nine In–O, Sn–O and Zn–O bond lengths were 0.8% off (root mean square), within our bar of 2%. Against six measured gaps of oxides with Sn or Mg, HSE06's were 17 to 45% too narrow (31% on average), which misses our bar of 15%, r²SCAN's 63% and TASK's 36%, while DD-RSH-CAM's were on average 18% too wide. HISS's and DD-PBE0's were 12 and 15% off, either way (root mean squares). No method gave the changes from film to film better than guessing none, though the papers' ways of reading a gap differ by about as much as their films do. A measured gap is an extrapolated onset, which leaves out the tail states that set these.", "cell": 3, "structure_in_r²SCAN": {"cube's_side_Å": 12.8137, "positions_Å": ["In 0.883 11.494 8.022", "In 5.284 11.028 8.525", "In 11.150 0.718 0.769", "In 8.508 10.155 8.069", "In 8.017 2.265 1.822", "In 1.190 12.675 3.027", "In 1.806 8.283 2.387", "In 3.287 7.369 11.984", "In 12.432 4.577 7.924", "In 0.568 1.661 6.026", "In 1.413 9.989 10.709", "In 9.017 1.642 11.067", "In 3.657 0.142 6.253", "In 2.521 3.853 10.439", "In 1.047 8.455 5.812", "In 8.231 8.382 1.809", "In 11.195 11.350 10.326", "In 11.679 8.224 8.688", "In 9.242 1.352 4.757", "In 12.054 3.642 11.981", "In 9.056 11.050 0.031", "In 10.512 8.125 5.180", "In 10.505 0.508 7.799", "In 3.387 0.184 10.191", "In 4.698 4.630 2.125", "In 12.759 7.409 12.412", "In 8.727 6.556 8.087", "In 8.876 5.160 11.447", "In 1.846 6.739 9.063", "In 6.433 11.575 2.061", "In 3.740 10.669 3.684", "In 6.727 11.354 5.487", "In 1.241 4.852 1.226", "In 0.032 1.814 9.606", "In 3.140 10.959 0.500", "In 11.217 3.184 2.838", "In 12.536 10.637 1.116", "In 6.674 1.087 8.055", "In 2.435 2.635 3.602", "In 9.689 10.930 3.379", "In 4.476 1.256 1.391", "In 1.349 1.360 12.765", "In 6.573 6.911 12.319", "In 9.071 3.345 8.110", "In 9.541 4.971 5.318", "In 3.920 8.838 6.585", "In 2.843 4.385 6.622", "In 5.819 3.064 11.927", "In 7.428 7.989 4.917", "In 6.055 4.711 9.308", "Ge 5.906 8.188 9.384", "Ge 6.261 12.611 11.394", "Ge 12.005 11.331 5.318", "Ge 6.133 4.108 6.202", "Ge 4.554 6.390 4.814", "Ge 0.012 5.693 4.429", "Ge 9.678 8.460 11.443", "Ge 5.968 1.711 4.234", "Ge 8.174 5.188 2.253", "Ge 5.180 7.849 1.961", "O 7.368 0.470 10.211", "O 5.903 2.383 6.020", "O 10.367 4.840 7.312", "O 7.774 4.553 6.589", "O 9.198 8.744 3.660", "O 2.516 12.538 12.101", "O 5.256 7.698 10.925", "O 12.262 12.722 9.030", "O 0.527 10.578 6.160", "O 5.439 7.654 5.656", "O 8.916 7.054 6.083", "O 12.618 10.008 9.169", "O 10.578 10.321 5.261", "O 2.436 11.252 9.374", "O 11.986 8.113 6.567", "O 7.050 11.899 7.563", "O 2.104 1.795 10.129", "O 3.052 5.891 10.558", "O 6.744 4.219 1.909", "O 4.819 6.516 0.702", "O 4.405 11.919 1.760", "O 11.205 7.776 10.974", "O 6.337 8.643 0.737", "O 5.063 11.630 10.533", "O 11.138 6.177 4.543", "O 2.689 4.426 2.658", "O 12.337 2.454 7.582", "O 2.136 8.197 7.557", "O 5.829 10.470 3.776", "O 8.464 12.247 4.460", "O 4.958 4.597 7.419", "O 8.867 1.504 6.869", "O 0.220 12.708 1.147", "O 5.463 0.189 4.977", "O 2.630 2.542 5.713", "O 9.399 3.974 1.954", "O 12.774 8.613 1.322", "O 8.174 10.555 1.943", "O 8.422 7.253 11.158", "O 7.633 2.167 12.572", "O 9.862 1.307 2.443", "O 2.772 12.376 4.376", "O 1.751 0.301 7.082", "O 4.242 6.616 3.110", "O 1.576 3.497 12.416", "O 12.316 11.508 3.622", "O 7.578 2.423 4.001", "O 4.614 0.367 8.238", "O 9.475 10.137 10.914", "O 5.098 0.980 12.025", "O 11.618 0.115 5.993", "O 9.970 3.511 11.734", "O 5.520 4.902 4.724", "O 8.617 5.004 9.394", "O 0.582 4.868 5.874", "O 10.006 12.758 11.917", "O 6.601 7.663 3.035", "O 10.608 11.415 1.488", "O 2.794 9.079 4.747", "O 10.114 1.927 9.327", "O 4.470 3.208 0.632", "O 1.784 10.601 2.138", "O 12.638 6.452 8.755", "O 3.850 9.025 2.057", "O 4.615 2.481 3.385", "O 7.646 9.616 6.209", "O 0.799 7.262 4.034", "O 12.347 1.462 11.643", "O 7.046 11.777 12.712", "O 6.406 0.867 2.342", "O 8.260 6.357 0.914", "O 12.769 3.862 10.006", "O 0.529 1.713 3.962", "O 2.424 1.329 1.873", "O 4.516 10.880 6.505", "O 1.937 4.640 8.406", "O 8.345 5.854 3.830", "O 10.411 3.105 4.742", "O 4.553 8.944 8.566", "O 12.126 2.609 1.120", "O 12.556 10.673 11.816", "O 3.098 6.205 5.706", "O 12.330 5.481 0.135", "O 0.002 4.628 3.031", "O 9.638 8.889 0.343", "O 9.608 8.370 8.595", "O 6.596 6.746 8.641", "O 6.924 9.619 9.343", "O 4.635 3.508 10.278", "O 2.985 9.451 12.028", "O 1.941 6.846 0.779", "O 9.976 11.474 8.544", "O 1.276 7.892 10.829", "O 7.112 2.903 8.845", "O 6.759 4.961 11.454"], "greatest_shear_stress_from_being_held_cubic_GPa": 1.3}, "network_in_r²SCAN": {"percent_of_atoms_by_their_number_of_bonds": {"In": {"5": 56, "6": 44}, "Ge": {"4": 80, "5": 20}, "O": {"2": 3, "3": 64, "4": 32, "5": 1}}, "bonds'_quartiles_Å": {"In–O": [2.103, 2.15, 2.211], "Ge–O": [1.75, 1.762, 1.777]}, "percent_of_linked_polyhedra_that_share": {"a corner": 72, "an edge": 27, "a face": 1}, "radius_of_a_cell's_widest_void_to_the_nuclei_Å": 2.7, "Bragg_strength": 0.17, "percent_of_crystal-like_atoms": 2, "mean_Bader_charges_e": {"In": 1.95, "Ge": 2.46, "O": -1.29}}, "edge_states_in_HSE06": {"highest_filled": {"atoms_that_it_is_spread_over": 8, "percent_on": {"In": 8, "Ge": 0, "O": 92}}, "lowest_empty": {"atoms_that_it_is_spread_over": 140, "percent_on": {"In": 42, "Ge": 4, "O": 54}}}, "warnings_on_these_values": ["permittivities: soft_polar_mode", "DD-PBE0's ε∞: coarse_field_mesh"], "values": {"gap, in eV": {"r²SCAN": 1.35, "TASK": 2.29, "HSE06": 2.29, "HISS": 3.17, "DD-PBE0": 3.08, "DD-RSH-CAM": 3.73}, "valence edge against a reference at the O atoms, in eV": {"r²SCAN": -10.39, "TASK": -10.9, "HSE06": -11.07, "HISS": -12.04, "DD-PBE0": -11.55, "DD-RSH-CAM": -12.22}, "conduction edge against a reference at the O atoms, in eV": {"r²SCAN": -9.04, "TASK": -8.61, "HSE06": -8.78, "HISS": -8.87, "DD-PBE0": -8.47, "DD-RSH-CAM": -8.48}, "electron's effective mass, in m₀": {"r²SCAN": 0.222, "TASK": 0.271, "HSE06": 0.241}, "optical permittivity ε∞": {"r²SCAN": 4.15, "DD-PBE0": 3.74}, "ions' part of the static permittivity": {"r²SCAN": 9.7}, "density, in g/cm³": {"r²SCAN": 6.3}, "mean In–O bond, in Å": {"r²SCAN": 2.18}, "mean Ge–O bond, in Å": {"r²SCAN": 1.781}, "mean number of bonds of In": {"r²SCAN": 5.44}, "mean number of bonds of Ge": {"r²SCAN": 4.2}, "mean number of bonds of O": {"r²SCAN": 3.31}}, "ageing_in_r²SCAN": {"trials": 859, "distinct_lower_forms_found,_summed_over_their_rounds": 8, "lower_forms_taken": 3, "each_cell's_fall_in_energy_eV": [1.42], "like_trials_afterwards_at_random_sites": 24, "falls_of_over_0.04_eV_in_those": []}, "note_on_the_runs": "A run of the ageing, or of its test, holds up to about 50 relaxations, of which only the longest gives the steps and atoms below. A figure in a warning there is one run's.", "run_times": ["anneals by molecular dynamics, and relaxations with a learned potential, and not DFT, 3 runs (155 atoms): 117 to 1,089 s each on one shared H100.", "r²SCAN relaxation of the atoms and the volume, in our DFT code, 3 runs (155 atoms): 39 to 107 s each on 16 vCPUs (AMD EPYC, Intel Xeon).", "rough r²SCAN relaxations that age the cell, in our DFT code, 287 runs (154 to 156 atoms): 175 to 1,972 s each on 8 vCPUs (AMD EPYC, Intel Xeon).", "r²SCAN relaxations of the ageing's lower forms, in our DFT code, 2 runs (155 atoms): 45 to 635 s each on 16 vCPUs (AMD EPYC, Intel Xeon).", "permittivities by perturbation theory, in r²SCAN and then DD-PBE0, in our DFT code (155 atoms): 94 s on one H100.", "single points in r²SCAN, TASK, HSE06, HISS, DD-PBE0, DD-RSH-CAM, with the search for lower states, in our DFT code (155 atoms): 182 s on one H100.", "effective masses by perturbation theory, in r²SCAN, TASK and HSE06, in our DFT code (155 atoms): 27 s on one H100.", "r²SCAN relaxations that test the cell's ageing, in our DFT code (156 atoms): 1,710 s on 16 vCPUs (AMD EPYC)."]}